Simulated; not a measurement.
{"formula": "CuCrS2", "space_group": "R3m", "property": "band gap", "method": {"name": "HSE06, without phonons or spin–orbit coupling", "program": "dft", "known_error": "In our tests on 44 magnetic insulators of 3d metals, HSE06 missed the measured gap, mostly an edge of absorption, by 0.7 eV on average, and was usually too wide."}, "notes": ["Whether the gap is direct is judged in the zone of the magnetic cell, which is twice as large as the crystal's primitive cell and folds its bands.", "HSE06 can open a false gap in a magnetic chalcogenide, pnictide or intermetallic compound of V, Cr, Fe, Co or Ni that is really a metal, or make a real gap far too wide: in one of our tests three times the measured one.", "The remaining notes are on the crystal's structure and ground state.", "r²SCAN can choose the wrong magnetic order, or give one to a crystal that really has none."], "caution": "The crystal's structure or ground state is in some doubt; see the notes after the results.", "values": {"band_gap_eV": 1.54, "gap_type": "indirect", "least_direct_gap_eV": 2.21}, "measured": ["Measured on CrCuS2 (R3m): band gap 0.83 eV (nanostructure, UV-vis-NIR absorption).", "Measured on CrCuS2 (R3m): smallest direct gap 1.21 eV (nanostructure, UV-vis-NIR absorption)."], "structure": {"cell": {"a": 3.513, "c": 18.343}, "sites": [["Cu", "3a", 0, 0, 0], ["Cr", "3a", 0, 0, 0.1466], ["S", "3a", 0, 0, 0.4007], ["S", "3a", 0, 0, 0.8807]], "relaxed_in": "r²SCAN", "starting_structure": "a measured one from the Crystallography Open Database"}, "ground_state": {"method": "r²SCAN", "program": "dft", "energy_above_hull_meV_per_atom": 10, "band_gap_eV": 0.85, "magnetic_order": "antiferromagnetic"}, "notes_on_the_results": {"notes": ["The remaining notes are on the crystal's structure and ground state.", "Learned potentials relaxed some other structures of this formula and put them higher, and DFT didn't calculate them, so one may still be lower."]}, "run_times": {"this_property": ["HSE06 single point with band energies (8 atoms, 64 k-points, bands at 4 k-points, spin-polarised): 93 s on 16 vCPUs (AMD EPYC)."]}}